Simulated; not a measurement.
{"material": "amorphous SiO₂/largely crystalline HfO₂ with an oxide layer of 75% Ta and 25% Cs", "family": "dipole layers between amorphous silica and largely crystalline hafnia", "design": {"dopant": "Ta", "codopant": "Cs", "share": 25}, "added_cations_1e14_per_cm2": {"Cs": 1.81, "Ta": 5.44}, "method": "Learned potentials made this structure. NEP89 quenched the two films, and PET-MAD relaxed them, and then, with every mass set to 25 u, melted the middle of the stack at 5000 K, held it at 3200 K for 4.5 ps, cooled it to 1400 K in 9 ps and then to 100 K, and relaxed it. r²SCAN at 500 eV (PAW, Γ point, dipole correction) then relaxed it for up to 12 steps, towards 0.12 eV/Å. Atoms tagged 0 stayed where the potentials put them, and those tagged 2 moved as one body. The undoped stacks' and crystalline oxides' values were calculated beforehand in the DFT code, with the same PAW files. A threshold shift is the vacuum step of a blank, which is the same stack with a layer of HfO₂, less this stack's.", "check_against_measurements": "This method missed its check: for six elements, differences between mean shifts were 0.32 V off, where 0.25 was allowed and predicting no change gives 0.44. That supports a large change's direction, and not its size. The other quantities are unchecked. No measured shift was compared for Cs.", "limits": "There is no silicon channel, gate metal or fixed charge, and the layer was put at the interface by hand. The potentials have no explicit long-range electrostatics. PET-MAD's energies favour large dipoles more than r²SCAN's do, so it probably exaggerates differences between layers. The slab's free faces can set its gap. The melt's height is fixed by an assumed volume for each oxide, which the added thickness mostly repeats.", "note": "This is one small glass. Its step scatters from glass to glass by 0.6 to 1.2 V, depending on the layer, so only the mean of many is a prediction. A state's shares are as the DFT code divides it among the atoms, and another division would give other shares.", "zero_of_the_shifts": "The blank only adds HfO₂ to HfO₂, which should shift nothing, yet its vacuum step lies 0.26 ± 0.05 V from that of the stack with no layer, for an unknown cause. So the zero of these shifts is unsure by about that much, and those from the blank were mostly more negative than the measured ones.", "threshold_shift_of_all_cells_V": {"mean": -0.837, "standard_error": 0.093, "cells": 128, "mean_from_the_stack_with_no_layer": -0.572}, "r2SCAN": {"vacuum_step_hafnia_less_silica_eV": -1.0, "slab_gap_eV": 3.815, "highest_filled_state_shares": {"Si": 0.0, "O": 0.95, "Hf": 0.04, "Ta": 0.01, "Cs": 0.0}, "lowest_empty_state_shares": {"Si": 0.0, "O": 0.44, "Hf": 0.55, "Ta": 0.01, "Cs": 0.0}, "threshold_shift_V": -1.305, "largest_force_left_eV_per_angstrom": 0.119, "dopants": {"Cs": {"effective_coordination_number": 7.67, "oxygen_bond_angstrom": 3.189, "share_of_its_oxygens_on_Si": 0.47, "share_of_its_oxygens_on_Hf": 0.53}, "Ta": {"effective_coordination_number": 4.9, "oxygen_bond_angstrom": 1.92, "share_of_its_oxygens_on_Si": 0.23, "share_of_its_oxygens_on_Hf": 0.74}}, "Si_O_Si_bridges": 44, "oxygens_on_one_Si": 9, "O_O_bonds": 0}, "structure_from_the_learned_potentials": {"cell_angstrom": [10.5, 10.5, 30.0], "elements": "Si O Si Si Si O O Si O O Si O O O O O Si O Si O O O O Si O Si Si O O O O Si O O O Si Si Si O O O Si Si Si Si O Si O O O O O O Si O O Si O O O O O O O O O Si O O Si O O Hf Hf O O O O Hf O Hf O O O O O O O Hf O O O O Hf Hf O O O Hf Hf O O Hf Hf O O O Hf O O O O O O O Hf Hf O Hf O O O O O O O O Hf O Hf O Hf Hf O O Hf O Hf O Hf O Hf Hf O O Ta O O O O O Ta Cs Ta Ta O O O Ta O O Cs O O O O Ta O", "tags": "000101000001100001110101011000110100001110110110101011000011010011101011212221211122111211212222122122212211221122212211112211121211211221221111111111111111111111111111", "positions_angstrom": [[4.517, 4.554, 6.184], [3.075, 4.313, 6.877], [4.161, 9.939, 6.201], [8.059, 8.727, 12.672], [8.043, 7.101, 6.267], [4.426, 0.694, 10.191], [4.951, 3.144, 5.528], [3.866, 0.668, 8.682], [1.1, 3.578, 8.544], [8.564, 9.489, 8.633], [5.426, 1.963, 6.544], [8.23, 9.681, 11.351], [9.502, 4.712, 13.096], [9.339, 2.092, 8.272], [1.422, 2.11, 6.437], [8.844, 5.83, 5.67], [1.598, 0.598, 7.017], [6.528, 8.183, 12.617], [3.652, 10.436, 11.395], [10.118, 8.194, 10.197], [9.036, 8.365, 6.329], [4.053, 4.611, 11.462], [6.899, 2.22, 7.11], [10.358, 7.158, 11.42], [2.257, 0.732, 8.496], [4.3, 5.933, 10.562], [9.262, 9.553, 10.091], [7.51, 6.721, 7.764], [4.508, 1.939, 7.898], [8.569, 0.456, 6.375], [2.888, 6.481, 9.825], [2.735, 7.635, 11.001], [5.689, 4.797, 7.291], [10.422, 2.467, 12.606], [2.621, 10.382, 5.982], [6.006, 6.187, 8.063], [9.541, 4.578, 6.386], [8.461, 1.982, 6.891], [4.241, 7.233, 11.564], [5.612, 5.923, 9.621], [2.835, 9.215, 10.702], [9.264, 9.726, 7.165], [2.978, 4.331, 12.724], [2.972, 6.919, 14.652], [1.624, 3.633, 6.991], [2.467, 0.982, 11.808], [7.418, 8.646, 15.34], [5.227, 0.574, 5.73], [3.667, 1.24, 16.905], [0.638, 4.596, 6.126], [5.352, 2.408, 15.1], [5.017, 7.252, 7.342], [10.264, 0.324, 10.348], [5.209, 8.735, 13.434], [9.304, 4.631, 8.019], [4.519, 5.859, 5.193], [5.155, 7.275, 5.716], [0.322, 10.137, 7.21], [8.02, 7.169, 15.016], [4.748, 10.042, 12.51], [6.736, 7.377, 5.332], [1.52, 7.605, 14.85], [4.384, 8.617, 5.295], [4.37, 9.854, 7.841], [1.403, 7.446, 11.906], [9.805, 3.354, 10.491], [10.408, 4.208, 11.819], [8.979, 3.137, 5.869], [3.806, 8.029, 13.796], [10.008, 3.449, 8.904], [3.42, 2.972, 13.425], [10.233, 5.663, 10.948], [3.687, 2.861, 23.287], [2.047, 6.436, 20.52], [8.93, 1.45, 22.802], [3.689, 1.489, 24.761], [1.94, 3.979, 22.985], [3.659, 0.329, 21.013], [0.188, 2.864, 23.282], [5.712, 5.131, 19.035], [5.437, 1.049, 20.79], [0.398, 2.848, 17.953], [5.435, 1.45, 22.801], [3.685, 6.749, 24.732], [1.716, 4.732, 19.216], [7.148, 5.243, 21.044], [1.846, 2.446, 15.654], [1.942, 9.236, 22.973], [5.311, 6.513, 20.611], [5.128, 2.703, 19.838], [7.187, 4.309, 24.805], [0.144, 5.361, 20.922], [3.684, 4.307, 24.807], [0.19, 8.119, 23.253], [5.435, 5.457, 24.371], [8.936, 3.976, 22.99], [1.444, 10.42, 19.002], [3.693, 9.545, 24.791], [8.94, 0.194, 24.379], [8.798, 0.942, 20.653], [5.435, 3.977, 22.995], [0.189, 4.309, 24.8], [7.19, 8.116, 23.257], [3.685, 4.066, 19.195], [0.186, 6.749, 24.725], [5.433, 6.704, 22.779], [3.763, 4.988, 21.024], [8.85, 6.34, 20.701], [5.444, 9.234, 22.976], [1.94, 6.709, 22.775], [2.56, 2.279, 19.311], [9.108, 7.663, 19.115], [7.184, 1.491, 24.762], [0.192, 9.546, 24.791], [0.189, 1.49, 24.752], [7.142, 3.69, 19.625], [3.691, 8.116, 23.255], [7.184, 6.749, 24.734], [6.051, 3.796, 16.311], [3.694, 7.701, 21.171], [6.664, 5.332, 13.055], [6.88, 2.937, 17.783], [8.931, 6.705, 22.776], [7.194, 9.546, 24.796], [6.941, 10.445, 20.092], [3.597, 6.321, 19.0], [7.18, 2.32, 21.24], [1.939, 5.457, 24.364], [3.639, 6.923, 16.123], [7.185, 2.863, 23.288], [0.371, 2.611, 21.061], [1.406, 9.568, 14.803], [8.937, 5.457, 24.366], [0.149, 7.895, 21.184], [7.158, 7.832, 20.943], [5.442, 0.195, 24.38], [1.943, 1.452, 22.8], [7.467, 8.808, 18.905], [8.94, 9.234, 22.974], [1.943, 0.195, 24.377], [0.293, 10.183, 13.232], [1.838, 1.017, 20.691], [1.761, 1.42, 17.485], [3.015, 0.114, 14.428], [0.087, 10.44, 21.07], [0.593, 0.942, 11.934], [9.14, 10.142, 19.018], [7.602, 9.091, 16.866], [8.898, 2.443, 19.467], [0.836, 10.388, 16.412], [4.193, 4.395, 17.192], [3.5, 1.827, 15.08], [8.837, 1.445, 16.137], [8.065, 5.454, 14.102], [4.813, 6.368, 17.488], [9.196, 7.542, 12.535], [8.222, 9.501, 14.114], [2.999, 5.526, 13.842], [0.177, 8.983, 19.584], [5.855, 8.961, 14.921], [1.532, 4.272, 12.021], [6.45, 2.532, 12.101], [7.795, 4.023, 15.243], [6.206, 5.839, 16.371], [1.402, 7.705, 19.028], [5.754, 7.708, 18.629], [0.009, 3.817, 19.524], [8.902, 4.869, 19.169]]}, "structure_after_r2SCAN": {"cell_angstrom": [10.5, 10.5, 30.0], "elements": "Si O Si Si Si O O Si O O Si O O O O O Si O Si O O O O Si O Si Si O O O O Si O O O Si Si Si O O O Si Si Si Si O Si O O O O O O Si O O Si O O O O O O O O O Si O O Si O O Hf Hf O O O O Hf O Hf O O O O O O O Hf O O O O Hf Hf O O O Hf Hf O O Hf Hf O O O Hf O O O O O O O Hf Hf O Hf O O O O O O O O Hf O Hf O Hf Hf O O Hf O Hf O Hf O Hf Hf O O Ta O O O O O Ta Cs Ta Ta O O O Ta O O Cs O O O O Ta O", "tags": "000101000001100001110101011000110100001110110110101011000011010011101011212221211122111211212222122122212211221122212211112211121211211221221111111111111111111111111111", "positions_angstrom": [[4.517, 4.554, 6.184], [3.075, 4.313, 6.877], [4.161, 9.939, 6.201], [8.085, 8.622, 12.691], [8.043, 7.101, 6.267], [4.439, 0.654, 10.185], [4.951, 3.144, 5.528], [3.866, 0.668, 8.682], [1.1, 3.578, 8.544], [8.564, 9.489, 8.633], [5.426, 1.963, 6.544], [8.232, 9.589, 11.372], [9.593, 4.651, 13.13], [9.339, 2.092, 8.272], [1.422, 2.11, 6.437], [8.844, 5.83, 5.67], [1.598, 0.598, 7.017], [6.555, 8.077, 12.623], [3.68, 10.317, 11.353], [10.095, 8.119, 10.169], [9.036, 8.365, 6.329], [4.113, 4.465, 11.468], [6.899, 2.22, 7.11], [10.385, 7.103, 11.402], [2.257, 0.732, 8.496], [4.336, 5.805, 10.586], [9.256, 9.492, 10.1], [7.51, 6.721, 7.764], [4.508, 1.939, 7.898], [8.569, 0.456, 6.375], [2.928, 6.338, 9.824], [2.778, 7.525, 10.961], [5.689, 4.797, 7.291], [10.483, 2.414, 12.579], [2.621, 10.382, 5.982], [6.006, 6.187, 8.063], [9.541, 4.578, 6.386], [8.461, 1.982, 6.891], [4.249, 7.101, 11.588], [5.635, 5.885, 9.619], [2.942, 9.086, 10.592], [9.264, 9.726, 7.165], [3.019, 4.186, 12.723], [3.04, 6.752, 14.671], [1.624, 3.633, 6.991], [2.467, 0.815, 11.774], [7.412, 8.493, 15.355], [5.227, 0.574, 5.73], [3.666, 0.957, 16.878], [0.638, 4.596, 6.126], [5.303, 2.199, 15.08], [5.017, 7.252, 7.342], [10.258, 0.258, 10.354], [5.239, 8.632, 13.441], [9.304, 4.631, 8.019], [4.519, 5.859, 5.193], [5.155, 7.275, 5.716], [0.322, 10.137, 7.21], [7.92, 6.993, 14.986], [4.751, 9.907, 12.484], [6.736, 7.377, 5.332], [1.572, 7.41, 14.824], [4.384, 8.617, 5.295], [4.37, 9.854, 7.841], [1.432, 7.435, 11.863], [9.81, 3.328, 10.486], [10.46, 4.142, 11.825], [8.979, 3.137, 5.869], [3.89, 7.861, 13.84], [10.008, 3.449, 8.904], [3.371, 2.796, 13.42], [10.284, 5.602, 10.954], [3.704, 2.441, 23.338], [2.065, 6.053, 20.574], [8.948, 1.03, 22.853], [3.706, 1.069, 24.812], [1.957, 3.559, 23.036], [3.701, -0.024, 21.041], [0.206, 2.444, 23.334], [5.722, 4.79, 19.081], [5.483, 0.689, 20.826], [0.42, 2.519, 17.986], [5.453, 1.03, 22.852], [3.702, 6.329, 24.783], [1.737, 4.365, 19.284], [7.183, 4.844, 21.084], [1.823, 2.208, 15.702], [1.96, 8.816, 23.024], [5.347, 6.148, 20.664], [5.182, 2.326, 19.824], [7.205, 3.889, 24.857], [0.148, 4.944, 20.986], [3.701, 3.887, 24.858], [0.208, 7.699, 23.304], [5.453, 5.037, 24.422], [8.953, 3.556, 23.042], [1.447, 10.077, 19.02], [3.711, 9.125, 24.842], [8.958, -0.226, 24.43], [8.863, 0.606, 20.698], [5.453, 3.557, 23.046], [0.207, 3.889, 24.851], [7.208, 7.696, 23.308], [3.711, 3.71, 19.228], [0.204, 6.329, 24.776], [5.45, 6.284, 22.83], [3.792, 4.593, 21.054], [8.867, 5.969, 20.742], [5.462, 8.814, 23.027], [1.957, 6.289, 22.826], [2.586, 1.918, 19.36], [9.119, 7.318, 19.154], [7.202, 1.071, 24.814], [0.209, 9.126, 24.842], [0.207, 1.07, 24.803], [7.147, 3.333, 19.644], [3.709, 7.696, 23.306], [7.202, 6.329, 24.785], [6.069, 3.547, 16.305], [3.713, 7.302, 21.221], [6.763, 5.207, 12.867], [6.957, 2.693, 17.74], [8.949, 6.285, 22.827], [7.212, 9.126, 24.848], [6.973, 10.074, 20.142], [3.605, 5.964, 19.049], [7.212, 1.934, 21.276], [1.956, 5.037, 24.415], [3.682, 6.701, 16.154], [7.202, 2.443, 23.339], [0.33, 2.166, 21.09], [1.362, 9.365, 14.765], [8.954, 5.037, 24.417], [0.144, 7.474, 21.228], [7.186, 7.434, 20.988], [5.46, -0.225, 24.431], [1.961, 1.032, 22.851], [7.492, 8.481, 18.929], [8.957, 8.814, 23.025], [1.96, -0.225, 24.428], [0.257, 10.102, 13.228], [1.872, 0.625, 20.723], [1.785, 1.098, 17.525], [2.956, -0.087, 14.375], [0.136, 10.016, 21.134], [0.602, 0.851, 11.939], [9.175, 9.8, 19.076], [7.613, 8.858, 16.899], [8.897, 2.096, 19.485], [0.84, 10.114, 16.413], [4.223, 4.095, 17.213], [3.457, 1.609, 15.078], [8.916, 1.299, 16.084], [8.056, 5.298, 14.044], [4.808, 6.067, 17.537], [9.243, 7.47, 12.535], [8.266, 9.346, 14.158], [3.091, 5.368, 13.847], [0.187, 8.61, 19.646], [5.883, 8.923, 14.917], [1.589, 4.215, 11.986], [6.459, 2.369, 12.164], [7.707, 3.796, 15.073], [6.232, 5.574, 16.439], [1.434, 7.354, 19.097], [5.778, 7.377, 18.68], [0.011, 3.449, 19.578], [8.93, 4.524, 19.195]]}, "run_times": ["melt and quench of 2 cells with the learned potential PET-MAD, 64 runs (168 atoms): 2,110 to 6,771 s each on 4 vCPUs (AMD EPYC, Intel Xeon).", "r²SCAN relaxation, 128 runs (168 atoms): 144 to 1,174 s each on 16 vCPUs (AMD EPYC, Intel Xeon).", "HSE06 single point, 4 runs (168 atoms): 467 to 1,101 s each on 16 vCPUs (AMD EPYC)."]}